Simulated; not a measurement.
{"molecule": "YCl2(SMe)", "what": "How dichloro(methanethiolato)yttrium ionises, takes up an electron and breaks into ions, in the gas", "formula": "CH3Cl2SY", "ligands": {"SMe": "methanethiolato"}, "about": "Each species is calculated as one molecule in vacuum, in its lowest form found. Molecules are chosen to fill series, and some have never been made.", "series": ["The ions of MCl2(SMe), in the gas", "The ions of YCl2X, in the gas", "The ions of YCl₃₋ₙ(SMe)ₙ, in the gas", "Ions by the loss of Cl from MCl2(SMe), in the gas", "Ions by the loss of Cl from YCl2X, in the gas", "Ions by the loss of SMe from MCl2(SMe), in the gas", "Ions by the loss of X from YCl2X, in the gas"], "method": {"program": "PySCF 2.15.1, with density fitting. Our own code converges most of its orbitals, by direct minimisation, moves the atoms, and does some of its sums in a faster order.", "structures": "Relaxed in ωB97X-D3(BJ) and def2-TZVP (def2-SVP on C and H past 12 atoms), with core potentials beyond Kr, and with diffuse s and p functions for an anion. Differences of its forces gave the harmonic vibrations. Hirshfeld's charges and spins rest on spherical, spin-restricted Hartree–Fock atoms in their ground configurations, with fractional fillings.", "search": "A neutral's shapes, conformers and spins were searched with the learned potential OrbMol-v2, and then with DFT. Each ion was relaxed in its likely spins, first in def2-SVP, from the neutral's structure, from forms that the potential proposed and, with up to 8 atoms, from stretched and bent ones. SMe⁺ also started with a hydrogen moved on to the radical's N, O or S. An ion is given in the lowest form that any start reached, even if its bonds changed. Other isomers weren't searched for, and may lie lower. For YCl(SMe)⁺, a low form with other bonds that the search had passed over was then tried in ωB97M-V. Whatever its spin, such a further form is given only if, with the shared terms, it's over 0.05 eV below the first in ωB97M-V, and below it in another functional too.", "energies": "Differences of single points on those structures, with all electrons and scalar relativity (X2C), in x2c-TZVPPall with diffuse s, p and d functions (on H, x2c-TZVPall with a diffuse s). Each electronic state is the lowest found in ωB97X-D3(BJ), and the other methods start from it. Open shells are unrestricted, and so is a singlet where that was found to lower it. The main method is ωB97M-V, whose VV10 term is added after convergence, and B2GP-PLYP is a double hybrid. Each species has the spin that is lowest in ωB97M-V, unless all three other functionals put another lower. PBE0, and r²SCAN more so, tend to spread a hole or an extra electron too widely, which makes such ions too stable. An anion counts only if it holds its electron, in ωB97M-V and at its own structure, since the energy of one that doesn't depends on the basis.", "CCSD(T)": "On BHandHLYP's determinant of the same state, in x2c-QZVPPall with diffuse s to f functions (on H, x2c-TZVPPall with diffuse s and p). The empty orbitals are cut to the natural ones with fillings over about 10⁻⁴, and MP2 adds the rest. The valence is correlated, with the outer core of groups 1 to 12 and the filled d shell of groups 13 and 14. It isn't extrapolated to a complete basis.", "shared_terms": "Every method's value includes the same spin–orbit shift, from two-component X2C with Boettger's screening, in a split-valence basis, with 30% exact and 70% non-collinear Slater exchange, whose spin part is scaled where a transition metal's spin would otherwise change. In tests that scaling itself lowered a state by up to 0.14 eV (2% of an ionisation energy), and which states had it isn't recorded. The shift can also miss much of a degenerate level's lowering, which matters most in small radicals of heavy metals. Adiabatic values and thresholds are for 0 K, with the same unscaled zero-point energies. Vertical ones have none. An affinity is positive where the anion lies below the neutral.", "neutrals_whose_search_was_refined_in_PBE0-D3(BJ)_in_dft": ["YCl2(SMe)", "YCl2", "SMe"]}, "checks_against_measurements": ["On 24 measured vertical ionisation energies of transition metals' compounds (d⁰ and d¹⁰ halides and oxides, metallocenes and two carbonyls), ωB97M-V is off by a mean of 0.22 eV (2.3%), which passes the limit of 5% that was set beforehand, as do its trends. It had no case like this one, so this counts as unchecked.", "On 23 measured adiabatic ionisation energies of transition metals' compounds (small oxides, carbonyls, Cp compounds and three monofluorides), ωB97M-V is off by a mean of 0.22 eV (2.9%), which passes the limit of 5% that was set beforehand, as do its trends. It had no case like this one, so this counts as unchecked.", "On 36 measured adiabatic electron affinities of transition metals' compounds (mostly oxides and carbonyls, with only two halides), ωB97M-V is off by a mean of 0.20 eV (9.8%), which passes the limit of 12% that was set beforehand, as do its trends. It had no case like this one, so this counts as unchecked.", "On 14 measured vertical detachment energies (two thirds of them of metal halides' closed-shell anions), ωB97M-V is off by a mean of 0.13 eV (2.7%), but that is too few to judge. It gave no value for 1 more. Its mean signed error is -2.0%, and its largest is 0.22 eV. Its differences between related molecules are 17% off, and 5 of the 5 that are clearly not zero have the right sign. The other methods' mean errors are PBE0-D3(BJ) 11.1% on 14, r²SCAN-D4 15.0% on 14, B2GP-PLYP-D3(BJ) 5.4% on 14, CCSD(T) 1.2% on 14.", "On 16 measured thresholds of dissociative ionisation (of halomethanes, three hydrides and three carbonyls), ωB97M-V is off by a mean of 0.25 eV (2.1%), which passes the limit of 3% that was set beforehand, as do its trends. It had no case like this one, so this counts as unchecked.", "Vertical affinities and the other thresholds have no check of their own."], "check_of_the_search": "120 of these molecules, of up to 25 atoms, were drawn at random and calculated again from other starts, with twice the search. Of 63 main-group ones, 59 kept their ionisation energies and adiabatic affinity within 0.05 eV (about 0.5% of an ionisation energy), and in 1 a value changed by over 0.2 eV or only one search found the ion. Of 57 with a transition metal, 54 kept their ionisation energies and adiabatic affinity within 0.05 eV (about 0.5% of an ionisation energy), and in none a value changed by over 0.2 eV or only one search found the ion.", "check_in_a_second_code": "Psi4 1.11 repeated ωB97M-V's single points for 56 small molecules drawn at random, from its own first guess and with no search for the electronic state. Of 99 adiabatic ionisation energies and affinities, 88 agree within 0.02 eV (about 0.2% of an ionisation energy, or 1% of an affinity), and 9 differ by over 0.1 eV. In 8 of those Psi4's total energies are the higher, as they would be if it stopped in a higher state. The median difference is 0.3 meV. ", "ionisation": {"vertical_ionisation_energy": {"eV": {"ωB97M-V": 9.35, "PBE0-D3(BJ)": 9.26, "r²SCAN-D4": 9.21, "B2GP-PLYP-D3(BJ)": 9.32, "CCSD(T)": 9.42}, "agreement": "They agree on its sign, and span 0.21 eV (2% of ωB97M-V's).", "of_which_eV": {"spin–orbit": 0.0}}, "adiabatic_ionisation_energy": {"eV": {"ωB97M-V": 8.65, "PBE0-D3(BJ)": 8.54, "r²SCAN-D4": 8.5, "B2GP-PLYP-D3(BJ)": 8.63, "CCSD(T)": 8.72}, "agreement": "They agree on its sign, and span 0.22 eV (3% of ωB97M-V's).", "of_which_eV": {"zero-point": -0.02, "spin–orbit": 0.0}}, "the_ion's_relaxation_from_the_neutral's_structure_in_ωB97M-V_eV": -0.68, "the_orbital_that_is_emptied_in_ωB97M-V": {"percent_on": {"S 3p": 82, "Y 4d": 8, "H 1s": 5}, "rms_radius_Å": 1.5, "without_that_electron_it_is_a": "doublet"}}, "attachment": {"vertical_electron_affinity": {"eV": {"ωB97M-V": 1.11, "PBE0-D3(BJ)": 1.23, "r²SCAN-D4": 1.27, "B2GP-PLYP-D3(BJ)": 1.19, "CCSD(T)": 1.21}, "agreement": "They agree on its sign, and span 0.16 eV (14% of ωB97M-V's).", "of_which_eV": {"spin–orbit": 0.0}}, "adiabatic_electron_affinity": {"eV": {"ωB97M-V": 1.26, "PBE0-D3(BJ)": 1.35, "r²SCAN-D4": 1.4, "B2GP-PLYP-D3(BJ)": 1.34, "CCSD(T)": 1.4}, "agreement": "They agree on its sign, and span 0.14 eV (11% of ωB97M-V's).", "of_which_eV": {"zero-point": 0.02, "spin–orbit": 0.0}}, "anion's_vertical_detachment_energy": {"eV": {"ωB97M-V": 1.42, "PBE0-D3(BJ)": 1.53, "r²SCAN-D4": 1.52, "B2GP-PLYP-D3(BJ)": 1.49, "CCSD(T)": 1.55}, "agreement": "They agree on its sign, and span 0.13 eV (9% of ωB97M-V's).", "of_which_eV": {"spin–orbit": 0.0}}, "the_ion's_relaxation_from_the_neutral's_structure_in_ωB97M-V_eV": -0.14, "the_extra_electron's_orbital_in_the_relaxed_anion_in_ωB97M-V": {"percent_on": {"Y 5s": 40, "Y 4d": 35, "beyond the free atoms' filled and partly filled shells": 22}, "rms_radius_Å": 2.2, "without_that_electron_it_is_a": "singlet"}}, "breaking": {"a_threshold_is": "The least energy that an electron has to bring, for two parts at rest in their lowest forms. An ion can appear later than that, since no barrier or rate of breaking is calculated, and attachment happens only at the molecule's resonances, which aren't calculated either. A negative threshold means that the step gives out energy. To break a bond into neutrals or an ion pair, an electron usually has to excite the molecule first, which can take several eV more than the energy given. Only the breaks that are listed were calculated, and another, such as one within a ligand or the loss of H2 or HX, may need less.", "breaks": [{"parts": [{"species": "YCl(SMe)", "name": "chloro(methanethiolato)yttrium", "spins": {"YCl(SMe)": "doublet", "YCl(SMe)⁺": "singlet", "YCl(SMe)⁻": "singlet"}, "in_ωB97M-V_eV": {"adiabatic ionisation energy": 6.1, "adiabatic electron affinity": 1.36}}, {"species": "Cl", "name": "chlorine atom", "spins": {"Cl": "doublet", "Cl⁺": "triplet", "Cl⁻": "singlet"}, "in_ωB97M-V_eV": {"adiabatic ionisation energy": 12.99, "adiabatic electron affinity": 3.59}}], "thresholds": [{"bond dissociation energy at 0 K": "YCl2(SMe) → YCl(SMe) + Cl", "eV": {"ωB97M-V": 5.44, "PBE0-D3(BJ)": 5.3, "r²SCAN-D4": 5.39, "B2GP-PLYP-D3(BJ)": 5.3, "CCSD(T)": 5.38}, "agreement": "They agree on its sign, and span 0.14 eV (3% of ωB97M-V's).", "of_which_eV": {"zero-point": -0.03, "spin–orbit": -0.04}}, {"dissociative ionisation": "e⁻ + YCl2(SMe) → YCl(SMe)⁺ + Cl + 2 e⁻", "eV": {"ωB97M-V": 11.54, "PBE0-D3(BJ)": 11.38, "r²SCAN-D4": 11.41, "B2GP-PLYP-D3(BJ)": 11.43, "CCSD(T)": 11.55}, "agreement": "They agree on its sign, and span 0.17 eV (1% of ωB97M-V's).", "of_which_eV": {"zero-point": -0.02, "spin–orbit": -0.04}, "dissociation_energy_of_YCl2(SMe)⁺_into_these_in_ωB97M-V_eV": 2.89}, {"dissociative ionisation": "e⁻ + YCl2(SMe) → YCl(SMe) + Cl⁺ + 2 e⁻", "eV": {"ωB97M-V": 18.42, "PBE0-D3(BJ)": 18.27, "r²SCAN-D4": 18.41, "B2GP-PLYP-D3(BJ)": 18.19, "CCSD(T)": 18.28}, "agreement": "They agree on its sign, and span 0.23 eV (1% of ωB97M-V's).", "of_which_eV": {"zero-point": -0.03, "spin–orbit": -0.01}, "dissociation_energy_of_YCl2(SMe)⁺_into_these_in_ωB97M-V_eV": 9.77}, {"dissociative attachment": "e⁻ + YCl2(SMe) → YCl(SMe)⁻ + Cl", "eV": {"ωB97M-V": 4.07, "PBE0-D3(BJ)": 4.12, "r²SCAN-D4": 4.35, "B2GP-PLYP-D3(BJ)": 3.99, "CCSD(T)": 3.87}, "agreement": "They agree on its sign, and span 0.48 eV (12% of ωB97M-V's).", "of_which_eV": {"zero-point": -0.05, "spin–orbit": -0.04}, "dissociation_energy_of_YCl2(SMe)⁻_into_these_in_ωB97M-V_eV": 5.34}, {"dissociative attachment": "e⁻ + YCl2(SMe) → YCl(SMe) + Cl⁻", "eV": {"ωB97M-V": 1.85, "PBE0-D3(BJ)": 1.78, "r²SCAN-D4": 1.82, "B2GP-PLYP-D3(BJ)": 1.79, "CCSD(T)": 1.86}, "agreement": "They agree on its sign, and span 0.08 eV (4% of ωB97M-V's).", "of_which_eV": {"zero-point": -0.03, "spin–orbit": 0.0}, "dissociation_energy_of_YCl2(SMe)⁻_into_these_in_ωB97M-V_eV": 3.11}, {"ion pair": "e⁻ + YCl2(SMe) → YCl(SMe)⁺ + Cl⁻ + e⁻", "eV": {"ωB97M-V": 7.95, "PBE0-D3(BJ)": 7.86, "r²SCAN-D4": 7.84, "B2GP-PLYP-D3(BJ)": 7.92, "CCSD(T)": 8.03}, "agreement": "They agree on its sign, and span 0.19 eV (2% of ωB97M-V's).", "of_which_eV": {"zero-point": -0.02, "spin–orbit": 0.0}}]}, {"parts": [{"species": "YCl2", "name": "yttrium dichloride", "spins": {"YCl2": "doublet", "YCl2⁺": "singlet", "YCl2⁻": "singlet"}, "in_ωB97M-V_eV": {"adiabatic ionisation energy": 6.56, "adiabatic electron affinity": 1.59}}, {"species": "SMe", "name": "methanethiyl radical", "spins": {"SMe": "doublet", "SMe⁺": "singlet", "SMe⁻": "singlet"}, "in_ωB97M-V_eV": {"adiabatic ionisation energy, to SMe⁺ (rearranged)": 7.86, "adiabatic electron affinity": 1.8}, "notes": ["SMe⁺ has 1 stretched or broken C–H bond (2.25 Å) and 1 new S–H contact at a bonding distance (1.35 Å).", "In the search's def2-SVP, the lowest form with the neutral's bonds is a triplet 1.2 eV higher, which may not be a minimum."]}], "thresholds": [{"bond dissociation energy at 0 K": "YCl2(SMe) → YCl2 + SMe", "eV": {"ωB97M-V": 3.77, "PBE0-D3(BJ)": 3.69, "r²SCAN-D4": 3.7, "B2GP-PLYP-D3(BJ)": 3.72, "CCSD(T)": 3.77}, "agreement": "They agree on its sign, and span 0.08 eV (2% of ωB97M-V's).", "of_which_eV": {"zero-point": -0.09, "spin–orbit": -0.01}}, {"dissociative ionisation": "e⁻ + YCl2(SMe) → YCl2⁺ + SMe + 2 e⁻", "eV": {"ωB97M-V": 10.33, "PBE0-D3(BJ)": 10.26, "r²SCAN-D4": 10.22, "B2GP-PLYP-D3(BJ)": 10.35, "CCSD(T)": 10.41}, "agreement": "They agree on its sign, and span 0.19 eV (2% of ωB97M-V's).", "of_which_eV": {"zero-point": -0.08, "spin–orbit": -0.01}, "dissociation_energy_of_YCl2(SMe)⁺_into_these_in_ωB97M-V_eV": 1.68}, {"dissociative ionisation": "e⁻ + YCl2(SMe) → YCl2 + SMe⁺ (rearranged) + 2 e⁻", "eV": {"ωB97M-V": 11.63, "PBE0-D3(BJ)": 11.69, "r²SCAN-D4": 11.68, "B2GP-PLYP-D3(BJ)": 11.63, "CCSD(T)": 11.65}, "agreement": "They agree on its sign, and span 0.06 eV (1% of ωB97M-V's).", "of_which_eV": {"zero-point": -0.1, "spin–orbit": 0.0}, "dissociation_energy_of_YCl2(SMe)⁺_into_these_in_ωB97M-V_eV": 2.98}, {"dissociative attachment": "e⁻ + YCl2(SMe) → YCl2⁻ + SMe", "eV": {"ωB97M-V": 2.18, "PBE0-D3(BJ)": 2.33, "r²SCAN-D4": 2.51, "B2GP-PLYP-D3(BJ)": 2.2, "CCSD(T)": 2.13}, "agreement": "They agree on its sign, and span 0.38 eV (17% of ωB97M-V's).", "of_which_eV": {"zero-point": -0.1, "spin–orbit": -0.01}, "dissociation_energy_of_YCl2(SMe)⁻_into_these_in_ωB97M-V_eV": 3.44}, {"dissociative attachment": "e⁻ + YCl2(SMe) → YCl2 + SMe⁻", "eV": {"ωB97M-V": 1.97, "PBE0-D3(BJ)": 1.99, "r²SCAN-D4": 2.0, "B2GP-PLYP-D3(BJ)": 2.0, "CCSD(T)": 1.97}, "agreement": "They agree on its sign, and span 0.03 eV (2% of ωB97M-V's).", "of_which_eV": {"zero-point": -0.08, "spin–orbit": 0.0}, "dissociation_energy_of_YCl2(SMe)⁻_into_these_in_ωB97M-V_eV": 3.23}, {"ion pair": "e⁻ + YCl2(SMe) → YCl2⁺ + SMe⁻ + e⁻", "eV": {"ωB97M-V": 8.53, "PBE0-D3(BJ)": 8.57, "r²SCAN-D4": 8.52, "B2GP-PLYP-D3(BJ)": 8.62, "CCSD(T)": 8.61}, "agreement": "They agree on its sign, and span 0.10 eV (1% of ωB97M-V's).", "of_which_eV": {"zero-point": -0.07, "spin–orbit": 0.0}}]}], "notes": ["In ωB97M-V the lowest dissociative ionisation here is e⁻ + YCl2(SMe) → YCl2⁺ + SMe + 2 e⁻, at 10.33 eV. It's the lowest in the other methods too.", "In ωB97M-V the lowest dissociative attachment here is e⁻ + YCl2(SMe) → YCl(SMe) + Cl⁻, at 1.85 eV. It's the lowest in the other methods too."]}, "structures": [{"species": "YCl2(SMe)", "spin": "singlet", "in_ωB97X-D3(BJ)": {"parts": [{"part": "Y", "count": 1, "Hirshfeld_charge_e": 0.82}, {"part": "Cl", "count": 1, "distances_Å": {"Y–Cl": 2.436}, "Hirshfeld_charge_e": -0.3}, {"part": "Cl", "count": 1, "distances_Å": {"Y–Cl": 2.457}, "Hirshfeld_charge_e": -0.31}, {"part": "SMe", "count": 1, "distances_Å": {"Y–S": 2.497}, "Hirshfeld_charge_e": -0.21}], "angles_degrees": {"Cl–Y–Cl": [121], "Cl–Y–S": [117, 122]}, "zero_point_energy_eV": 1.117, "harmonic_wavenumbers_cm⁻¹": "30 46 62 77 101 150 334 390 397 728 972 998 1394 1481 1507 3048 3136 3175", "atoms_Å": "Y 0.000 0.000 0.000; Cl -0.119 0.816 -2.293; Cl -1.579 0.780 1.713; C 1.276 -1.796 2.280; S 1.794 -1.654 0.531; H 2.105 -1.505 2.924; H 0.416 -1.168 2.538; H 1.007 -2.830 2.488"}}, {"species": "YCl2(SMe)⁺", "spin": "doublet", "⟨S²⟩_in_ωB97M-V": 0.75, "starts_relaxed": {"by the learned potential": 22, "by DFT": 8}, "in_ωB97X-D3(BJ)": {"parts": [{"part": "Y", "count": 1, "Hirshfeld_charge_e": 1.0, "Hirshfeld_spin": 0.03}, {"part": "Cl", "count": 2, "distances_Å": {"Y–Cl": 2.372}, "Hirshfeld_charge_e": -0.2, "Hirshfeld_spin": 0.01}, {"part": "SMe", "count": 1, "distances_Å": {"Y–S": 2.739}, "Hirshfeld_charge_e": 0.4, "Hirshfeld_spin": 0.95}], "angles_degrees": {"Cl–Y–Cl": [115], "Cl–Y–S": [94, 96]}, "zero_point_energy_eV": 1.099, "harmonic_wavenumbers_cm⁻¹": "36 52 70 83 86 128 264 403 423 723 836 998 1346 1441 1451 3054 3129 3203", "atoms_Å": "Y 0.000 0.000 0.000; Cl 0.929 1.467 -1.616; Cl 1.569 -1.045 1.440; C 0.962 2.684 1.992; S -0.662 1.959 1.796; H 1.337 2.990 1.011; H 1.631 1.915 2.390; H 0.896 3.531 2.671"}}, {"species": "YCl2(SMe)⁻", "spin": "doublet", "⟨S²⟩_in_ωB97M-V": 0.75, "starts_relaxed": {"by the learned potential": 22, "by DFT": 7}, "in_ωB97X-D3(BJ)": {"parts": [{"part": "Y", "count": 1, "Hirshfeld_charge_e": 0.17, "Hirshfeld_spin": 0.89}, {"part": "Cl", "count": 2, "distances_Å": {"Y–Cl": 2.508}, "Hirshfeld_charge_e": -0.39, "Hirshfeld_spin": 0.02}, {"part": "SMe", "count": 1, "distances_Å": {"Y–S": 2.57}, "Hirshfeld_charge_e": -0.38, "Hirshfeld_spin": 0.07}], "angles_degrees": {"Cl–Y–Cl": [115], "Cl–Y–S": [110, 114]}, "zero_point_energy_eV": 1.101, "harmonic_wavenumbers_cm⁻¹": "50 64 65 75 113 166 298 326 338 735 962 997 1395 1459 1513 2967 3097 3148", "atoms_Å": "Y 0.000 0.000 0.000; Cl -0.082 0.891 -2.343; Cl -1.073 1.460 1.745; C 1.524 -1.217 2.293; S 2.356 -0.698 0.753; H 1.709 -0.501 3.095; H 0.431 -1.320 2.194; H 1.885 -2.202 2.592"}}], "run_times": ["ωB97X-D3(BJ) relaxations of a neutral species, with its vibrations, and its single points in four functionals and with spin–orbit coupling, and its ions at that structure, its Hartree–Fock orbitals and its dipole in small fields, in PySCF (8 atoms): 467 s on 8 vCPUs (AMD EPYC).", "CCSD(T) in a quadruple-zeta basis, in PySCF, 6 runs (8 atoms): 180 to 2,092 s each on 16 vCPUs (AMD EPYC, Intel Xeon).", "search over the ions' shapes, conformers and spins, with the learned potential OrbMol-v2, 4 runs (3 to 8 atoms): 22 to 44 s each on 4 vCPUs (AMD EPYC).", "ωB97X-D3(BJ) relaxations of a cation, with its vibrations, and its single points in four functionals and with spin–orbit coupling, in PySCF (8 atoms): 1,111 s on 8 vCPUs (Intel Xeon).", "ωB97X-D3(BJ) relaxations of an anion, with its vibrations, and its single points in four functionals and with spin–orbit coupling, in PySCF (8 atoms): 800 s on 8 vCPUs (AMD EPYC).", "search over shapes, conformers and spins, with the learned potential OrbMol-v2 (7 atoms): 26 s on 4 vCPUs (AMD EPYC).", "ωB97X-D3(BJ) relaxations of a neutral species, with its vibrations, and its single points in four functionals and with spin–orbit coupling, and its ions at that structure, its Hartree–Fock orbitals and its dipole in small fields, in PySCF, 4 runs (1 to 7 atoms): 20 to 1,080 s each on 4 vCPUs (AMD EPYC).", "CCSD(T) in a quadruple-zeta basis, in PySCF, 9 runs (3 to 7 atoms): 49 to 608 s each on 8 vCPUs (AMD EPYC).", "ωB97X-D3(BJ) relaxations of a cation, with its vibrations, and its single points in four functionals and with spin–orbit coupling, in PySCF, 5 runs (1 to 7 atoms): 14 to 502 s each on 4 vCPUs (AMD EPYC).", "ωB97X-D3(BJ) relaxations of an anion, with its vibrations, and its single points in four functionals and with spin–orbit coupling, in PySCF, 4 runs (1 to 7 atoms): 13 to 1,634 s each on 4 vCPUs (AMD EPYC).", "CCSD(T) in a quadruple-zeta basis, in PySCF, 6 runs (1 to 5 atoms): 6 to 41 s each on 4 vCPUs (AMD EPYC)."]}